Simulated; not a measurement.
{"formula": "Ti2VS4", "space_group": "C2/m", "property": "altermagnetism and spin splitting", "method": {"name": "r²SCAN", "program": "dft", "known_error": "Its classing of a given order agreed with a second analysis for all 137 antiferromagnets in our tests, so it is as sure as the calculated order and structure."}, "notes": ["The remaining notes are on the crystal's structure and ground state.", "Without a U, r²SCAN can turn an insulating sulfide or selenide with moments into a metal, as r²SCAN did GaV₄S₈ in our tests, though most such metals had no gap in HSE06 either.", "r²SCAN can give a metal moments that are too large, or that the real one lacks, and can choose the wrong order."], "caution": "The crystal's structure or ground state is in some doubt; see the notes after the results.", "structure": {"cell": {"a": 13.042, "b": 3.395, "c": 6.038, "beta": 116.67}, "sites": [["Ti", "4i", 0.2561, 0, 0.2833], ["V", "2a", 0, 0, 0], ["S", "4i", 0.1181, 0, 0.4473], ["S", "4i", 0.3679, 0, 0.0289]], "relaxed_in": "r²SCAN", "starting_structure": "a calculated one from the Materials Project"}, "values": {"is_altermagnet": false, "largest_spin_moment_within_a_sphere_μB": 1.99}, "ground_state": {"method": "r²SCAN", "program": "dft", "energy_above_hull_meV_per_atom": 0, "magnetic_order": "antiferromagnetic"}, "notes_on_the_results": {"notes": ["In the calculated order, spins are opposed in all of the V–V pairs at 3.39 Å. The real crystal's pattern can be another.", "It isn't an altermagnet, since a translation takes one spin's atoms to the other's, which makes the two spins' bands the same at every k-point. None of the orders that were searched is one.", "The remaining notes are on the crystal's structure and ground state.", "In its magnetic order, a distortion shifts atoms by up to 0.05 Å, which is averaged out in the structure that is given."]}}